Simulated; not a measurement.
{"formula": "V9O17", "space_group": "P-1", "property": "Bader charges", "method": {"name": "r²SCAN+U (U = 1 eV on V), with Bader's analysis of the density", "program": "our DFT code", "known_error": "In our tests on over 100 crystals, our DFT code's and VASP's mean charges of an element differed by 0.01 e in the median, and by about 0.3 e at most, in perchlorates, where our DFT code's match a calculation with all the electrons."}, "notes": ["Sites are numbered by element in the order of the structure's list, and are given only where an element's atoms differ by 0.05 e or more.", "A Bader charge is not an oxidation state: in a salt it's usually smaller, and in an alloy it also counts how the atoms share the space.", "Our own script averages the atoms' charges, and gives any maximum of the density on a bond between two like atoms of a non-metal or metalloid to those atoms.", "The remaining notes are on the crystal's structure and ground state.", "In our tests on oxides, the gap in r²SCAN with a U missed measured ones by 0.5 eV on average, and was about as often too wide as too narrow.", "r²SCAN+U can choose the wrong magnetic order, or give one to a crystal that really has none."], "values": {"mean_charges_e": {"V": 2.16, "O": -1.14}, "charges_of_unlike_sites_e": {"V1": 2.06, "V2": 2.05, "V3": 2.21, "V4": 2.19, "V5": 2.17, "V6": 2.03, "V7": 2.17, "V8": 2.17, "V9": 2.22, "V10": 2.22, "O1": -1.09, "O2": -1.13, "O3": -1.16, "O4": -1.08, "O5": -1.16, "O6": -1.13, "O7": -1.13, "O8": -1.14, "O9": -1.22, "O10": -1.14, "O11": -1.12, "O12": -1.24, "O13": -1.07, "O14": -1.16, "O15": -1.22, "O16": -1.15, "O17": -1.09}, "mean_basin_volumes_Å3": {"V": 7.1, "O": 11.6}}, "structure": {"cell": {"a": 5.453, "b": 6.957, "c": 14.618, "alpha": 96.37, "beta": 90.41, "gamma": 108.05}, "sites": [["V", "1a", 0, 0, 0], ["V", "1c", 0, 0.5, 0], ["V", "2i", 0.1612, 0.405, 0.7745], ["V", "2i", 0.1577, 0.9027, 0.7766], ["V", "2i", 0.2653, 0.8971, 0.3338], ["V", "2i", 0.2637, 0.4116, 0.3451], ["V", "2i", 0.3047, 0.8075, 0.5465], ["V", "2i", 0.2949, 0.304, 0.5424], ["V", "2i", 0.4166, 0.7805, 0.1061], ["V", "2i", 0.3956, 0.2825, 0.1182], ["O", "2i", 0.0328, 0.8137, 0.4582], ["O", "2i", 0.0562, 0.6337, 0.1304], ["O", "2i", 0.0511, 0.1126, 0.7263], ["O", "2i", 0.1104, 0.7642, 0.6373], ["O", "2i", 0.1196, 0.2904, 0.0395], ["O", "2i", 0.1271, 0.6112, 0.3088], ["O", "2i", 0.1865, 0.2577, 0.2219], ["O", "2i", 0.2266, 0.0462, 0.8935], ["O", "2i", 0.3027, 0.5455, 0.482], ["O", "2i", 0.2906, 0.6992, 0.8032], ["O", "2i", 0.3071, 0.0128, 0.083], ["O", "2i", 0.3517, 0.1822, 0.4054], ["O", "2i", 0.3705, 0.672, 0.9923], ["O", "2i", 0.3792, 0.4439, 0.6608], ["O", "2i", 0.4655, 0.1065, 0.5718], ["O", "2i", 0.467, 0.4265, 0.8466], ["O", "2i", 0.4686, 0.9298, 0.2434]], "relaxed_in": "r²SCAN+U (U = 1 eV on V)", "starting_structure": "a calculated one from the Materials Project"}, "ground_state": {"method": "r²SCAN+U", "program": "our DFT code", "energy_above_hull_meV_per_atom": 3, "magnetic_order": "ferromagnetic"}, "run_times": {"this_property": ["Our DFT code, r²SCAN+U single point with Bader charges (52 atoms, 192 k-points, spin-polarised): 3.6 min on 32 vCPUs (AMD EPYC)."]}}